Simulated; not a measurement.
{"formula": "AsP3", "space_group": "Cm", "property": "piezoelectric response", "method": {"name": "r²SCAN+rVV10, from the Berry phases and stresses of strained cells, the Born charges and the vibrations at Γ, at 0 K, with the response to a field in r²SCAN", "program": "dft", "known_error": "In our tests of r²SCAN on three crystals like wurtzite, d₃₃ was 2 to 20% from the measured one, and a soft crystal's coefficients, or those whose electrons' and atoms' parts largely cancel, can be much further off."}, "caution": "Some of these results are doubtful; see the notes after them.", "structure": {"cell": {"a": 10.968, "b": 3.35, "c": 5.804, "beta": 121.92}, "sites": [["As", "2a", 0, 0, 0], ["P", "2a", 0.1423, 0, 0.8021], ["P", "2a", 0.5143, 0, 0.5098], ["P", "2a", 0.6437, 0, 0.3128]], "relaxed_in": "r²SCAN+rVV10", "starting_structure": "a calculated one from the Alexandria database"}, "values": {"largest_longitudinal_e_C_per_m2": null, "largest_longitudinal_d_pC_per_N": null, "largest_shear_d_pC_per_N": null, "size_of_hydrostatic_d_pC_per_N": null, "largest_longitudinal_g_mV_m_per_N": null, "largest_thickness_coupling_k2_percent": null, "largest_shear_thickness_coupling_k2_percent": null, "largest_clamped_film_e31f_C_per_m2": null, "largest_harvesting_figure_GPa": null, "e_C_per_m2": null, "d_pC_per_N": null}, "ground_state": {"method": "r²SCAN+rVV10", "program": "dft", "energy_above_hull_meV_per_atom": 61, "magnetic_order": "none"}, "notes_on_the_results": {"notes": ["No reliable coefficients were found. A strained cell's Berry phase couldn't be found, as happens where a gap nearly closes.", "The remaining notes are on the crystal's structure and ground state.", "In r²SCAN+rVV10, a gap as narrow as this crystal's is often half the real one, or less."]}, "run_times": {"this_property": ["r²SCAN+rVV10 finite-difference Γ-point phonons with their ground state (4 atoms, 432 k-points): 37 s on 16 vCPUs (AMD EPYC).", "r²SCAN DFPT permittivity and Born charges with their ground state (4 atoms, 432 k-points, further k-points of its own for the field's response): 38 s on 16 vCPUs (AMD EPYC).", "r²SCAN+rVV10 single point with Berry-phase polarisation, 2 runs (4 atoms, 14×14×14 k-mesh): 12 to 14 s each on 16 vCPUs (AMD EPYC).", "r²SCAN+rVV10 single point with Berry-phase polarisation, stopped by an error, 2 runs (4 atoms, 14×14×14 k-mesh): 22 to 31 s each on 16 vCPUs (AMD EPYC).", "Together these used 41 vCPU-minutes."]}}